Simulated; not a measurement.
{"formula": "Y4Co3", "space_group": "P-3", "property": "relaxed structure and formation energy", "method": {"name": "r²SCAN", "program": "dft", "known_error": "On magnetic metals in our tests, it missed measured formation enthalpies by 0.08 eV per atom and volumes by 2% on average. Its competing phases and elements may have used any of our builds. Put on one zero, their energies agreed within 0.13 meV per atom in nine of ten, but about one magnetic run in fifty ended in another state."}, "notes": ["A learned potential took the relaxation's first steps, and DFT finished it. No distortion of lower symmetry was looked for, except any that an order of spins or orbitals brings, so the crystal may be unstable against one.", "The hull is built from a list of measured and predicted phases of these elements, in the same method. Most of those were relaxed by a learned potential and then loosely by DFT, which in a few left the potential's cell as it was.", "In our tests the cohesive energies of 22 transition metals missed by 0.4 eV per atom on average, and a compound carries its elements' errors in proportion.", "The states at the Fermi level are averaged over about 0.1 eV.", "A label such as Y1 counts that element's sites, in the structure's order.", "The formation energy is relative to hcp Y (ferromagnetic in r²SCAN, unlike the real metal; the moments lower that metal by about 40 meV per Y atom) and ferromagnetic fcc Co (lower in r²SCAN than its usual form).", "Our list of phases has no other structure of this formula, so none was compared.", "r²SCAN puts the magnetic metals Cr, Fe and Co too low in energy beside many of their compounds, so one that has been made can seem unstable, most of all where that element is among its competing phases. In our tests, the formation energies of CoSb, Co₂P, Zr₂Co, HfCo₂, FeGe, FeSi and Cr₃Si lay about 0.1 to 0.2 eV per atom above measured ones, but those of Pt's alloys with Cr or Fe (CrPt₃, FePt, FePt₃ and Fe₃Pt) lay about as far below.", "r²SCAN can give a metal moments that are too large, or that the real one lacks, and can choose the wrong order."], "structure": {"cell": {"a": 11.178, "c": 4.276}, "sites": [["Y", "6g", 0.0164, 0.2409, 0.2495], ["Y", "6g", 0.1323, 0.6199, 0.2446], ["Co", "1a", 0, 0, 0], ["Co", "2d", "1/3", "2/3", 0.7367], ["Co", "6g", 0.1602, 0.4464, 0.7477]], "relaxed_in": "r²SCAN", "before_relaxation": {"source": "a calculated one from the Materials Project", "space_group": "P-3", "cell": {"a": 11.336, "c": 4.096}, "sites": [["Y", "6g", 0.0267, 0.2496, 0.2484], ["Y", "6g", 0.1362, 0.6203, 0.2495], ["Co", "1a", 0, 0, 0], ["Co", "2d", "1/3", "2/3", 0.7513], ["Co", "6g", 0.1582, 0.4417, 0.7513]]}}, "values": {"formation_energy_eV_per_atom": -0.008, "energy_above_hull_meV_per_atom": 92, "cohesive_energy_eV_per_atom": 4.39, "band_gap_eV": 0.0, "states_at_fermi_level_per_eV_per_atom": 0.48, "unenhanced_sommerfeld_coefficient_mJ_per_K2_per_mol_of_atoms": 1.12, "density_g_per_cm3": 5.73, "volume_Å3_per_atom": 22.03, "magnetic_order": "antiferromagnetic", "kind_of_order_is_decided_in_this_method": true, "net_moment_μB_per_formula_unit": 0.0, "dimensions_of_bonding": 3, "is_polar": false, "nearest_neighbours_Å": {"Co–Co": 2.25, "Y–Co": 2.82}, "neighbours": {"Y1": "4 Co at 2.82 to 3.03 Å and 8 Y at 3.37 to 3.76 Å", "Y2": "7 Co at 2.93 to 3.07 Å and 8 Y at 3.50 to 3.76 Å", "Co1": "6 Y at 2.82 Å", "Co2": "3 Co at 2.25 Å and 6 Y (3 at 2.93 and 3 at 2.98 Å)", "Co3": "1 Co at 2.25 Å and 8 Y at 2.95 to 3.07 Å"}, "lowest_mixture_of_other_formulas": [{"formula": "YCo", "space_group": "R-3m", "share_of_atoms": 0.857, "formation_energy_eV_per_atom": -0.116, "structure_is_from": "the Materials Project"}, {"formula": "Y", "share_of_atoms": 0.143}], "energy_above_that_mixture_meV_per_atom": 92}, "measured": ["Measured on Y4Co3 (phase not stated): saturation moment per atom 0.013 μB (4.2 K, crystalline compound)."], "run_times": {"relaxation_and_ground_state": ["The learned potential PET-OMat, first guess at the structure, which DFT may not use (21 atoms): 14 s on 4 vCPUs (AMD EPYC).", "r²SCAN single point (21 atoms, 24 k-points, spin-polarised): 75 s on 4 vCPUs (Intel Xeon).", "r²SCAN single point, 63 runs: from 16 s (21 atoms, 96 k-points, light settings) to 8.9 min (21 atoms, 96 k-points, spin-polarised, light settings) on 16 vCPUs, summing to 2.6 h.", "r²SCAN relaxation, 3 runs (spin-polarised): from 51 s (42 atoms, 48 k-points, 7 steps) to 2.0 min (21 atoms, 84 k-points, 8 steps) on 16 vCPUs, summing to 4.4 min.", "r²SCAN single point with band energies (42 atoms, 96 k-points, bands at 62 k-points, spin-polarised): 3.0 min on 16 vCPUs (Intel Xeon).", "Together these used 44 vCPU-hours."]}}